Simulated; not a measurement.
{"formula": "MnPd6Ge", "space_group": "P4/mmm", "property": "electric field gradients and quadrupole couplings", "method": {"name": "r²SCAN", "program": "our DFT code", "known_error": "In our tests on 74 crystals, none a known magnet or with a U, 83 quadrupole couplings lay typically 10% from the measured ones, but small ones can be far off, and in four salts with nearly degenerate d orbitals Fe's Mössbauer splittings were mostly 1.6 to 3 times too large."}, "notes": ["The gradients are for atoms at rest. Vzz is the tensor's principal value of largest size. A coupling is the size of eQVzz/h, for the isotope's tabulated quadrupole moment Q (Stone, IAEA, INDC(NDS)-0833, 2021). A site's number counts its element's sites in the structure's order.", "The gradients are those of the magnetic state, whose order, uneven filling of the orbitals or slight distortion can give a site a gradient or an asymmetry that the structure's symmetry forbids. Where it makes a site's atoms differ, the largest is given. An NQR line leaves out the hyperfine field of that order, which would split it.", "The remaining notes are on the crystal's structure and ground state.", "r²SCAN can give a metal moments that are too large, or that the real one lacks, and can choose the wrong order."], "caution": "Some of these results are doubtful; see the notes after them.", "structure": {"cell": {"a": 3.929, "c": 7.679}, "sites": [["Mn", "1a", 0, 0, 0], ["Pd", "1c", 0.5, 0.5, 0], ["Pd", "1d", 0.5, 0.5, 0.5], ["Pd", "4i", 0, 0.5, 0.2537], ["Ge", "1b", 0, 0, 0.5]], "relaxed_in": "r²SCAN", "starting_structure": "a calculated one from the Alexandria database"}, "values": {"sites": {"Mn": {"Vzz_1e21_V_per_m2": 0.42, "asymmetry": 0.0, "Vzz_axis": "along c", "isotope": "55Mn", "quadrupole_coupling_size_MHz": 3.38, "highest_NQR_line_MHz": 1.01}, "Pd1": {"Vzz_1e21_V_per_m2": -2.23, "asymmetry": 0.0, "isotope": "105Pd", "quadrupole_coupling_size_MHz": 35.6, "highest_NQR_line_MHz": 10.7}, "Pd2": {"Vzz_1e21_V_per_m2": -5.12, "asymmetry": 0.0, "isotope": "105Pd", "quadrupole_coupling_size_MHz": 81.7, "highest_NQR_line_MHz": 24.5}, "Pd3": {"Vzz_1e21_V_per_m2": -5.21, "asymmetry": 0.14, "isotope": "105Pd", "quadrupole_coupling_size_MHz": 83.1, "highest_NQR_line_MHz": 24.8}, "Ge": {"Vzz_1e21_V_per_m2": -0.79, "asymmetry": 0.0, "isotope": "73Ge", "quadrupole_coupling_size_MHz": 3.75, "highest_NQR_line_MHz": 0.625}}}, "ground_state": {"method": "r²SCAN", "program": "our DFT code", "energy_above_hull_meV_per_atom": 56, "magnetic_order": "ferromagnetic"}, "notes_on_the_results": {"notes": ["By Löwdin's projections, Mn's d orbitals hold 5.41 electrons, and dxy + dx²−y² − (dxz + dyz)/2 − dz² is 0.00, with z along the axis of Vzz. These counts move charge from anions to cations, so they compare only between sites with like neighbours, and to about 0.03 electron. A positive imbalance makes Vzz more positive, but uneven p orbitals, which aren't counted, often outweigh it.", "The gradient at Pd1, Pd2 and Pd3 is what is left of large parts that cancel. In our repeats of gradients over 0.3 × 10²¹ V/m² that passed our other checks, our DFT code's and VASP's sizes differed by over a quarter at 3 of 36 sites of Pd and 12 of 55 of Pt.", "At Pd1, Pd2, Pd3 and Ge, a coarser mesh of k-points may change the gradient by up to a quarter, or by 0.04 × 10²¹ V/m² where it is small."]}, "run_times": {"this_property": ["Our DFT code, r²SCAN single point with electric field gradients, 2 runs (8 atoms, spin-polarised): 37 s (1,536 k-points) and 68 s (3,388 k-points) on 16 vCPUs (AMD EPYC).", "Our DFT code, r²SCAN single point (8 atoms, 784 k-points, spin-polarised): 95 s on 4 vCPUs (AMD EPYC).", "Together these used 34 vCPU-minutes."]}}